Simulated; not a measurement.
{"formula": "Cr2TiS4", "space_group": "Cm", "property": "band gap and magnetic moments under pressure", "method": {"name": "r²SCAN, from cells of slightly less and more volume with the shape and atoms relaxed, at 0 K", "program": "dft", "known_error": "In our tests of r²SCAN on nine mostly stiff crystals without moments, the gap's dE/d ln V was on average 1.0 eV from the measured one and its dE/dP 7 meV per GPa, though a soft crystal's error per GPa can be many times that, and those tests say nothing of a magnet's slopes."}, "notes": ["The remaining notes are on the crystal's structure and ground state.", "r²SCAN can choose the wrong magnetic order, or give one to a crystal that really has none."], "caution": "The crystal's structure or ground state is in some doubt; see the notes after the results.", "structure": {"cell": {"a": 12.851, "b": 3.465, "c": 5.984, "beta": 116.51}, "sites": [["Cr", "2a", 0, 0, 0], ["Cr", "2a", 0.26, 0, 0.2762], ["Ti", "2a", 0.5201, 0, 0.5558], ["S", "2a", 0.1367, 0, 0.8288], ["S", "2a", 0.3824, 0, 0.7342], ["S", "2a", 0.6244, 0, 0.2954], ["S", "2a", 0.892, 0, 0.2481]], "relaxed_in": "r²SCAN", "starting_structure": "a calculated one from the Materials Project"}, "values": {"gap_slope_with_pressure_meV_per_GPa": -21.8, "gap_slope_with_log_volume_eV": 1.54, "least_direct_gap_slope_with_log_volume_eV": 1.09, "log_moment_slope_with_log_volume": 0.66, "hydrostatic_bulk_modulus_GPa": 70.5}, "ground_state": {"method": "r²SCAN", "program": "dft", "energy_above_hull_meV_per_atom": 21, "band_gap_eV": 0.1, "magnetic_order": "antiferromagnetic"}, "notes_on_the_results": {"notes": ["With 1% less and more volume (steps of 0.01 in ln V), and the shape and atoms relaxed, in the same magnetic order, the pressure changes by +0.72 and −0.69 GPa, which is a bulk modulus of 70.5 GPa. Each 1% of volume changes a by 0.45%, b by 0.29% and c by 0.29%, and the angles too.", "The r²SCAN gap changes by −15 meV when squeezed and by +16 meV when stretched, so dE/d ln V is 1.54 eV and dE/dP is −21.8 meV per GPa.", "The least direct gap changes by −10 meV when squeezed and by +12 meV when stretched, so its dE/d ln V is 1.09 eV and its dE/dP is −15.5 meV per GPa.", "The integral of the spin density's size, which is 1.10 μB per atom, changes by −0.68% when squeezed and by +0.65% when stretched, so d ln m/d ln V is 0.66.", "The remaining notes are on the crystal's structure and ground state.", "Another structure of this formula, one from the Materials Project in space group C2/m, lies 10 meV per atom below the crystal.", "Calculated moments can open a gap as narrow as this crystal's in one that is really a metal, as r²SCAN's do in TaSe₂, though a real gap may also be wider."]}, "run_times": {"this_property": ["r²SCAN relaxation in a fixed cell, 7 runs (14 atoms, 160 k-points, spin-polarised): from 15 s (3 steps) to 59 s (4 steps) on 16 vCPUs, summing to 4.6 min.", "r²SCAN single point with band energies, 3 runs (14 atoms, 160 k-points, bands at 157 k-points, spin-polarised): 65 to 73 s each on 16 vCPUs (Intel Xeon), summing to 3.4 min.", "Together these used 2.1 vCPU-hours."]}}